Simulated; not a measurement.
{"series": "Selective deposition: a molecule's loss from a layer of AcOH [acetic acid] on each surface, by H₂ [hydrogen]", "what_changes": "the surface", "about": "These values are gathered from the members' own records, and the series may have further members that aren't given here. A pair of members is compared in the methods that have both. The methods disagree on it if two put it in opposite orders, each by more than any stated margin, and it's otherwise too close to tell if one is within that margin. Signs are counted likewise. A percentage is null where the mean size is within the margin. Agreement between methods doesn't show that they're right.", "quantities": [{"quantity": "the energy of the fastest reaction's top, from the reactants, in eV", "methods_and_checks": ["Each member is the first loss from one small, full layer, of a molecule from its better-held half (or of the nearest pairs, for a disulfide). A molecule's going back as it came is left out of the losses by heat. Which sorts were searched depends on what lies near those molecules, such as a proton of the face's, so a difference between members may be their packings' doing. A lower path, or another reaction altogether, may exist. Plane-wave PAW DFT on slabs in the DFT code. Learned potentials proposed the structures, r²SCAN+rVV10 converged them, and any other method is a single point on those. Energies have no zero-point terms. The fastest of the searched reactions is taken for each member, by transition-state theory at 250 °C and 10 Pa, so its sort can change along the series. No rate can exceed the gas's collisions with a site. A star marks what is bound to the surface, and an amorphous face is one small patch, whose sites may not be typical. A product can fall back until its by-product leaves, or until a further step uses it up, which is assumed to take a second. An H atom that splits off an arriving molecule on a metal is assumed not to return. This method's transition states missed our check against measurements: r²SCAN+rVV10 put 18 of 19, mostly of small molecules on silicon and metals, lower against the gas than experiments do, and was off by 0.38 eV on average (76% of their mean size, or 3.7 decades in a rate at 250 °C), and rev-vdW-DF2 by 0.30 eV (59%). A second check judged r²SCAN+rVV10's mean errors by pass marks that we fixed beforehand. Its measurements are mostly of small molecules, and its desorptions mostly of weakly bound ones, near 200 K. The 55 free-energy barriers to desorption from metals were 22% off, mostly too high, which passes, but is no better than guessing one value for all (rev-vdW-DF2 was 30% off, mostly too low, and misses). Without Au and Ag r²SCAN+rVV10's error is 32%, which would miss. The 31 on bare oxides and graphite were 18% off, which passes (rev-vdW-DF2 was 29% off, and misses). The 20 prefactors of desorption were 1.5 decades off, mostly too high, which only just passes, but is no better than guessing one value for all. The 16 free-energy barriers to a first reaction on metals were 26% off, mostly too low, which misses (rev-vdW-DF2 was 26% off, mostly too low, and misses). The 14 free-energy barriers to a layer's decomposition on metals were 51% off, mostly too high, which misses, and is no better than guessing one value for all (rev-vdW-DF2 was 50% off, and misses). The worst was four times too high, in a perfect layer that left its fragments no free site, and 3 more layers gave no value. The 10 chances that a precursor reacts at a collision were 4.2 decades off, too high in 8, which misses, and is no better than guessing one value for all (rev-vdW-DF2 was 4.0 decades off, too high in 8, and misses). About half of those references are our estimates from the dose that saturates a face, whereas the calculation is for its best site. The 12 chances that H₂ or CH₄ reacts at a collision with a metal were 1.6 decades off, too high in 12, which passes (rev-vdW-DF2 was 1.0 decades off, too high in 10, and passes). The 43 full layers' densities were 27% off, which misses. On metals the outcome was right for 42 of 43 molecules that react on heating, and 18 of 27 that leave whole, which misses. Another 5 of its slowest cases hadn't ended. No rate was checked for a precursor of Mo, Ru or Hf, on a native oxide, or for any precursor on a layer. These are calculated steps on ideal slabs, and no forecast of whether or where a film grows, even where the methods agree. A rule that we built on such steps called 22 of 50 published cases of selective deposition rightly (44%), where always saying “no selectivity” gets 25."], "members": [{"member": "Cu₂O(100) with 5.6 bridging OH per nm² (a model of copper's native oxide)", "note": "C₂H₃O₂* + H₂ → AcOH + H*. Another proposed path, which might be lower, came to nothing in DFT.", "r²SCAN+rVV10": 0.69, "rev-vdW-DF2": 0.82, "optB88-vdW": 0.86, "HSE06-D3(BJ)": 0.74}, {"member": "a disordered RuO₂ layer on Ru(0001), with 3.8 OH per nm² (a model of ruthenium's native oxide)", "note": "C₂H₃O₂* + H₂ → AcOH + H*. In r²SCAN+rVV10 its products lie 0.67 eV above that top, which can matter more to its rate. The layer is crowded, in that its weakest molecule gains 0.8 eV less than a lone one in r²SCAN+rVV10. Any one molecule's loss can relieve that, so a fast loss may only thin the layer.", "r²SCAN+rVV10": 0.56, "rev-vdW-DF2": 0.67, "optB88-vdW": 0.71}, {"member": "amorphous Al₂O₃ with 7.2 OH per nm²", "note": "C₂H₃O₂* + H₂ → AcOH + H*. In r²SCAN+rVV10 its products lie 0.66 eV above that top, which can matter more to its rate. The layer is crowded, in that its weakest molecule gains 1.1 eV less than a lone one in r²SCAN+rVV10. Any one molecule's loss can relieve that, so a fast loss may only thin the layer.", "r²SCAN+rVV10": 1.25, "rev-vdW-DF2": 1.26, "optB88-vdW": 1.31, "HSE06-D3(BJ)": 1.26, "ωB97M-V": 1.43}, {"member": "amorphous HfO₂ with 6.7 OH per nm²", "note": "C₂H₃O₂* + H₂ → AcOH + H*. Its top is the highest structure on the lowest way through all that DFT's search calculated, and may be no true saddle. Its top has no imaginary vibration among the atoms that were moved, so it's very flat, or needs more of the face to move. Where a top has no imaginary vibration, its softest one is taken as the reaction's. In r²SCAN+rVV10 its products lie 0.57 eV above that top, which can matter more to its rate. The layer is crowded, in that its weakest molecule gains 0.8 eV less than a lone one in r²SCAN+rVV10. Any one molecule's loss can relieve that, so a fast loss may only thin the layer. Some states of C₂H₃O₂* + H₂ → AcOH + H* were found at another of the layer's molecules than its first path, so the atoms that are listed for those may be a bystander's.", "r²SCAN+rVV10": 2.0, "rev-vdW-DF2": 1.91, "optB88-vdW": 1.95, "HSE06-D3(BJ)": 1.83, "ωB97M-V": 2.1}, {"member": "amorphous MoO₃ with 4.1 OH per nm² (a model of molybdenum's native oxide)", "note": "C₂H₃O₂* + H₂ → AcOH + H*. Its top is no saddle, but a structure on the way that stands in for one, so it's rough. An estimate of a top's vibrations is raised by 0.15 eV at 500 K, which is the median excess of the calculated ones in like losses. D3's coefficients for Mo switch near these structures, by a step of about 0.17 eV for each such atom, so HSE06-D3(BJ)'s values are less sure. The layer is crowded, in that its weakest molecule gains 0.6 eV less than a lone one in r²SCAN+rVV10. Any one molecule's loss can relieve that, so a fast loss may only thin the layer.", "r²SCAN+rVV10": 1.2, "rev-vdW-DF2": 1.34, "HSE06-D3(BJ)": 0.89, "ωB97M-V": 1.26}, {"member": "amorphous SiO₂ with 4.1 OH per nm²", "note": "C₂H₃O₂* + H₂ → AcOH + H*. The layer is crowded, in that its weakest molecule gains 0.3 eV less than a lone one in r²SCAN+rVV10. Any one molecule's loss can relieve that, so a fast loss may only thin the layer.", "r²SCAN+rVV10": 1.58, "rev-vdW-DF2": 1.58, "optB88-vdW": 1.64, "HSE06-D3(BJ)": 1.6, "ωB97M-V": 1.76}, {"member": "amorphous Si₃N₄ with 4.3 NH₂ and 4.3 NH per nm²", "note": "C₂H₃O₂* + H₂ → AcOH + H*. The layer is crowded, in that its weakest molecule gains 0.3 eV less than a lone one in r²SCAN+rVV10. Any one molecule's loss can relieve that, so a fast loss may only thin the layer.", "r²SCAN+rVV10": 1.9, "rev-vdW-DF2": 1.85, "optB88-vdW": 1.92, "HSE06-D3(BJ)": 1.91, "ωB97M-V": 2.11}, {"member": "amorphous Ta₂O₅ with 4.7 OH per nm²", "note": "C₂H₃O₂* + H₂ → AcOH + H*. In r²SCAN+rVV10 its products lie 0.62 eV above that top, which can matter more to its rate. The face has rearranged under the bound molecule, in that 1 of its Ta–O bonds parted. The binding includes that, and no barrier to it was searched for. The layer is crowded, in that its weakest molecule gains up to 0.5 eV less than a lone one in r²SCAN+rVV10. Any one molecule's loss can relieve that, so a fast loss may only thin the layer.", "r²SCAN+rVV10": 1.13, "rev-vdW-DF2": 1.13, "optB88-vdW": 1.14, "HSE06-D3(BJ)": 1.06}, {"member": "amorphous TiO₂ with 4.1 OH per nm²", "note": "C₂H₃O₂* + H₂ → AcOH + H*. A stretch of its way has no located saddle, and a higher one may lie there. In r²SCAN+rVV10 its products lie 0.62 eV above that top, which can matter more to its rate. The layer is crowded, in that its weakest molecule gains 0.6 eV less than a lone one in r²SCAN+rVV10. Any one molecule's loss can relieve that, so a fast loss may only thin the layer.", "r²SCAN+rVV10": 1.67, "rev-vdW-DF2": 1.59, "optB88-vdW": 1.63, "HSE06-D3(BJ)": 1.55, "ωB97M-V": 1.86}, {"member": "amorphous WO₃ with 4.1 OH per nm² (a model of tungsten's native oxide)", "note": "C₂H₃O₂* + H₂ → AcOH + H*. Its top is no saddle, but a structure on the way that stands in for one, so it's rough. An estimate of a top's vibrations is raised by 0.15 eV at 500 K, which is the median excess of the calculated ones in like losses. D3's coefficients for W switch near these structures, by a step of about 0.13 eV for each such atom, so HSE06-D3(BJ)'s values are less sure. The layer is crowded, in that its weakest molecule gains 0.4 eV less than a lone one in r²SCAN+rVV10. Any one molecule's loss can relieve that, so a fast loss may only thin the layer.", "r²SCAN+rVV10": 0.92, "rev-vdW-DF2": 0.98, "optB88-vdW": 1.03, "HSE06-D3(BJ)": 0.9, "ωB97M-V": 1.07}, {"member": "bare C54-TiSi₂(001)", "note": "C₂H₃O₂* + H₂ → AcOH + H*. One of its bonds parts where no saddle was located, so its saddle is that of another stage. In r²SCAN+rVV10 its products lie 0.76 eV above that top, which can matter more to its rate. The layer is crowded, in that its weakest molecule gains 0.3 eV less than a lone one in r²SCAN+rVV10. Any one molecule's loss can relieve that, so a fast loss may only thin the layer. ", "r²SCAN+rVV10": 0.83, "rev-vdW-DF2": 0.79, "optB88-vdW": 0.83}, {"member": "bare Cu(111)", "note": "C₂H₃O₂* + H₂ → AcOH + H*. A stretch of its way has no located saddle, and a higher one may lie there. Its cell is the wider one. ", "r²SCAN+rVV10": 0.69, "rev-vdW-DF2": 0.73, "optB88-vdW": 0.78}, {"member": "bare TiN(100)", "note": "C₂H₃O₂* + H₂ → AcOH + H*. Another proposed path, which might be lower, came to nothing in DFT. Its saddle is very loose, or another motion's. In r²SCAN+rVV10 its products lie 1.76 eV above that top, which can matter more to its rate. Its cell is the wider one. ", "r²SCAN+rVV10": 1.11, "rev-vdW-DF2": 1.13, "optB88-vdW": 1.1}, {"member": "bare W(110)", "note": "C₂H₃O₂* + H₂ → AcOH + H*. Its cell is the wider one. The layer is crowded, in that its weakest molecule gains 1.5 eV less than a lone one in r²SCAN+rVV10. Any one molecule's loss can relieve that, so a fast loss may only thin the layer.", "r²SCAN+rVV10": 1.62, "rev-vdW-DF2": 1.67}, {"member": "bare cubic TaN(100), distorted", "note": "C₂H₃O₂* + H₂ → AcOH + H*. In r²SCAN+rVV10 its products lie 1.63 eV above that top, which can matter more to its rate. Our TaN(100) has only three planes, which may be too few. ", "r²SCAN+rVV10": 1.16, "rev-vdW-DF2": 1.15, "optB88-vdW": 1.13}, {"member": "hydroxylated monoclinic ZrO₂(-111), with 4.5 bridging OH per nm²", "note": "C₂H₃O₂* + H₂ → AcOH + H*. Its top has no imaginary vibration among the atoms that were moved, so it's very flat, or needs more of the face to move. Where a top has no imaginary vibration, its softest one is taken as the reaction's. In r²SCAN+rVV10 its products lie 1.37 eV above that top, which can matter more to its rate. The layer is crowded, in that its weakest molecule gains 0.8 eV less than a lone one in r²SCAN+rVV10. Any one molecule's loss can relieve that, so a fast loss may only thin the layer.", "r²SCAN+rVV10": 0.94, "rev-vdW-DF2": 0.92, "optB88-vdW": 0.96, "HSE06-D3(BJ)": 0.83, "ωB97M-V": 1.08}, {"member": "methylated amorphous SiO₂ (a model of SiOCH), with 2.8 Si–CH₃ and 1.4 OH per nm²", "note": "C₂H₃O₂* + H₂ → AcOH + H*.", "r²SCAN+rVV10": 1.41, "rev-vdW-DF2": 1.36, "optB88-vdW": 1.42, "HSE06-D3(BJ)": 1.37, "ωB97M-V": 1.59}, {"member": "wurtzite CoO(0001) with 5.7 bridging OH per nm² (a model of cobalt's native oxide)", "note": "C₂H₃O₂* + H₂ → AcOH + H*. A stretch of its way has no located saddle, and a higher one may lie there. Its saddle is very loose, or another motion's. In r²SCAN+rVV10 its products lie 1.27 eV above that top, which can matter more to its rate. On the cobalt oxide, rev-vdW-DF2 and optB88-vdW nearly close the slab's gap (to 0.1 and 0.2 eV, against 0.9 in r²SCAN+rVV10 and 2.6 in HSE06-D3(BJ)), so their values there deserve less trust. For two layers' loss by heat they put the products 0.4 to 1.1 eV (18 to 36%) below r²SCAN+rVV10's, where HSE06-D3(BJ) put them 0.3 eV above.", "optB88-vdW": 0.82, "HSE06-D3(BJ)": 0.86}]}, {"quantity": "the fastest reaction's barrier from the bound molecule, in eV"}, {"quantity": "the fastest reaction's effective free-energy barrier G at 250 °C and 10 Pa, in eV, such that its rate for a site is (kT/h) exp(−G/kT)"}]}